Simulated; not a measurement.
{"formula": "Ba2NiReO6", "space_group": "Fm-3m", "property": "relaxed structure and formation energy", "method": {"name": "r²SCAN+U (U = 2.4 eV on Ni)", "program": "dft", "known_error": "On oxides and halides with a U in our tests, it missed measured formation enthalpies by 0.03 eV per atom and volumes by 1% on average. Its competing phases and elements may have used one too. Put on one zero, their energies agreed within 0.13 meV per atom in nine of ten, but about one magnetic run in fifty ended in another state."}, "notes": ["A learned potential took the relaxation's first steps, and DFT finished it. No distortion of lower symmetry was looked for, except any that an order of spins or orbitals brings, so the crystal may be unstable against one.", "The values with spin–orbit coupling rest on a further run, with no atom moved and the spins started along c. All the others leave it out.", "The hull is built from a list of measured and predicted phases of these elements, in the same method. Most of those were relaxed by a learned potential and then loosely by DFT, which in a few left the potential's cell as it was.", "The energies of the metals with a U, and of O₂, F₂ and Cl₂, each have a shift that is fitted to measured formation enthalpies.", "The states at the Fermi level are averaged over about 0.1 eV.", "The formation energy is relative to bcc Ba, Ni's fitted energy, hcp Re and O₂'s fitted energy.", "Our list of phases has no other structure of this formula, so none was compared.", "The magnetic orders were compared without spin–orbit coupling, which is strong on Re, and can change which is lowest.", "r²SCAN+U can choose the wrong magnetic order, or give one to a crystal that really has none."], "caution": "Some of these results are doubtful; see the notes after them.", "values": {"formation_energy_eV_per_atom": -2.403, "energy_above_hull_meV_per_atom": 29, "band_gap_eV": 0.0, "states_at_fermi_level_per_eV_per_atom": 0.49, "unenhanced_sommerfeld_coefficient_mJ_per_K2_per_mol_of_atoms": 1.15, "density_g_per_cm3": 7.81, "volume_Å3_per_atom": 13.09, "magnetic_order": "ferromagnetic", "kind_of_order_is_decided_in_this_method": true, "net_moment_μB_per_formula_unit": 3.0, "formation_energy_with_spin_orbit_eV_per_atom": -2.402, "band_gap_with_spin_orbit_eV": 0.0, "states_at_fermi_level_with_spin_orbit_per_eV_per_atom": 0.32, "dimensions_of_bonding": 3, "is_polar": false, "nearest_neighbours_Å": {"Re–O": 1.93, "Ni–O": 2.1, "Ba–O": 2.85}, "neighbours": {"Ba": "12 O at 2.85 Å [BaO₁₂ cuboctahedron]", "Ni": "6 O at 2.10 Å [NiO₆ octahedron]", "Re": "6 O at 1.93 Å [ReO₆ octahedron]", "O": "1 Re at 1.93 Å, 1 Ni at 2.10 Å (Re–O–Ni 180°) and 4 Ba at 2.85 Å"}, "shortest_distances_of_other_pairs_Å": {"Ba–Ni": 3.49, "Ba–Re": 3.49}, "lowest_mixture_of_other_formulas": [{"formula": "Ba4NiRe2O12", "space_group": "R-3m", "share_of_atoms": 0.95, "formation_energy_eV_per_atom": -2.561, "structure_is_from": "OQMD"}, {"formula": "Ni", "share_of_atoms": 0.05}], "energy_above_that_mixture_meV_per_atom": 29}, "measured": ["Measured: saturation moment per atom 0.1 μB."], "structure": {"cell": {"a": 8.061}, "sites": [["Ba", "8c", 0.25, 0.25, 0.25], ["Ni", "4a", 0, 0, 0], ["Re", "4b", 0.5, 0.5, 0.5], ["O", "24e", 0.2611, 0, 0]], "relaxed_in": "r²SCAN+U (U = 2.4 eV on Ni)", "before_relaxation": {"source": "a calculated one from the Materials Project", "space_group": "Fm-3m", "cell": {"a": 8.156}, "sites": [["Ba", "8c", 0.25, 0.25, 0.25], ["Ni", "4a", 0, 0, 0], ["Re", "4b", 0.5, 0.5, 0.5], ["O", "24e", 0.2608, 0, 0]]}}, "notes_on_the_results": {"notes": ["Through its 12 O, Ba shares faces with 6 Ba, 4 Ni and 4 Re, and corners with 12 Ba. Through its 6 O, Ni shares faces with 8 Ba, and corners with 6 Re. Through its 6 O, Re shares faces with 8 Ba, and corners with 6 Ni.", "The relaxed crystal is itself among the listed phases, one from the Materials Project, and the Materials Project or the COD lists a sample in its space group.", "The lowest calculated mixture of competing phases rests on the fitted energy of Ni, with which that metal's compounds are usually off by 0.1 eV for each of its atoms, and seldom by over 0.3. Alloys and other metal-rich compounds of Ni are left out in r²SCAN+U, and one of them might lower the mixture.", "The Re ions lie on a symmetry axis and, by a rough count from the net moment, may have their d level partly filled. Uniform strains that split it led to no clearly lower state, but no run started from a Jahn–Teller distortion that alternates from ion to ion. So r²SCAN+U could have missed a gap that needs such a distortion, or an order of the orbitals or charges.", "Occupations of the d shells' natural orbitals, out of 1 for each spin, with U = 2.4 eV on Ni: Ni, majority 1.00 × 3, 0.99 × 2 and minority 0.99 × 3, 0.13 × 2.", "The electrons with a U may settle in several states, and this is the lowest that a search found in this cell.", "The crystal comes out as a metal with its U, which suits insulators: a U favours moments, and an order of charges or orbitals that would open a gap can be missed."]}, "run_times": {"relaxation_and_ground_state": ["r²SCAN+U single point, 21 runs: from 8 s (10 atoms, 5×5×5 k-mesh, spin-polarised, light settings) to 37 s (20 atoms, 108 k-points, spin-polarised, light settings) on 4 vCPUs (AMD EPYC), summing to 4.7 min.", "r²SCAN+U single point, 2 runs (spin-polarised): 26 s (40 atoms, 64 k-points, light settings) and 26 s (20 atoms, 360 k-points) on 16 vCPUs (AMD EPYC).", "r²SCAN+U search for the lowest filling of the orbitals, 2 runs (10 atoms, 3×3×3 k-mesh, spin-polarised, light settings): 6 to 23 s each on 4 vCPUs (AMD EPYC).", "r²SCAN+U relaxation, 2 runs (spin-polarised): 9 s (10 atoms, 7×7×7 k-mesh, 5 steps) and 23 s (20 atoms, 150 k-points, 8 steps) on 16 vCPUs (AMD EPYC).", "r²SCAN+U single point (40 atoms, 54 k-points, spin-polarised, light settings): 40 s on 16 vCPUs (AMD EPYC).", "r²SCAN+U single point with band energies (10 atoms, 9×9×9 k-mesh, bands at 72 k-points, spin-polarised): 17 s on 16 vCPUs (AMD EPYC).", "r²SCAN+U single point with band energies (10 atoms, 9×9×9 k-mesh, bands at 5 k-points, spin-polarised): 13 s on 4 vCPUs (AMD EPYC).", "r²SCAN+U single point with density of states (10 atoms, 5×5×5 k-mesh, 10×10×10 k-mesh for the density of states, spin-polarised): 21 s on 4 vCPUs (AMD EPYC).", "r²SCAN+U+SOC single point with density of states (10 atoms, 5×5×5 k-mesh, 10×10×10 k-mesh for the density of states): 52 s on 16 vCPUs (AMD EPYC).", "Together these used 75 vCPU-minutes."]}}